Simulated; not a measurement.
{"formula": "YScO3", "space_group": "P6_3/mmc", "property": "Seebeck coefficient against doping and temperature", "of": {"carriers": "electrons"}, "method": {"name": "Boltzmann equation at a constant relaxation time, on r²SCAN's bands with spin–orbit coupling", "program": "The DFT code and BoltzTraP2 26.3.1", "known_error": "In our only tests with gaps over 1 eV in r²SCAN, on three oxides and TiCoSb, whose gaps reach 2.2 eV, it fell short of all 14 measured coefficients, typically by a third. Our checks add no k-points between the lines that a note describes, so a value can occasionally be off by several times what they show, above all where many bands cross near an edge, as in a supercell."}, "notes": ["Each mass is that of one parabolic band with as many electrons and the same conductivity or Seebeck coefficient.", "While one sign of carrier conducts, the coefficient depends on how the relaxation time changes with energy, and not on its length. The second set of values has scattering in proportion to the density of states, which in doped crystals missed measurements by more, nearly always falling short, and sometimes had the wrong sign.", "The highest power factor is sought among the dopings of 10¹⁷ to 10²¹ per cm³ that give the coefficient the carriers' own sign, and leave the Fermi level within 0.5 eV of the gap.", "Doping only moves the Fermi level in the static crystal's bands, which is crude at 10²¹ per cm³. Phonon drag and polarons are left out, and whether the crystal can be so doped or so heated isn't calculated.", "The remaining notes are on the crystal's structure and ground state.", "The gap in r²SCAN is typically 20 to 30% too narrow, by our tests."], "caution": "Some of these results are doubtful; see the notes after them.", "structure": {"cell": {"a": 3.566, "c": 12.27}, "sites": [["Y", "2a", 0, 0, 0], ["Sc", "2c", "1/3", "2/3", 0.25], ["O", "2b", 0, 0, 0.25], ["O", "4f", "1/3", "2/3", 0.0825]], "relaxed_in": "r²SCAN", "starting_structure": "a calculated one from the Materials Project"}, "values": {"net_doping_per_cm3": [1e+18, 1e+19, 1e+20, 1e+21], "seebeck_coefficient_microvolt_per_K": {"300 K": [-632, -434, -236, -60], "600 K": [-694, -496, -297, -106], "900 K": [-729, -531, -332, -137]}, "seebeck_coefficient_with_scattering_by_density_of_states_microvolt_per_K": {"300 K": [-620, -422, -228, -57], "600 K": [-688, -489, -291, -101], "900 K": [-722, -524, -326, -130]}, "seebeck_coefficient_by_axis_microvolt_per_K": {"a": {"300 K": [-632, -434, -236, -60], "600 K": [-694, -496, -297, -106], "900 K": [-729, -531, -332, -137]}, "c": {"300 K": [-614, -417, -226, -65], "600 K": [-693, -495, -298, -108], "900 K": [-730, -531, -333, -136]}}, "conductivity_over_relaxation_time_1e18_per_ohm_m_s": {"300 K": [0.03, 0.3, 3.0, 30], "600 K": [0.03, 0.3, 3.0, 29], "900 K": [0.029, 0.29, 2.9, 29]}, "conductivity_over_relaxation_time_by_axis_1e18_per_ohm_m_s": {"a": {"300 K": [0.045, 0.45, 4.5, 45], "600 K": [0.045, 0.45, 4.5, 44], "900 K": [0.044, 0.44, 4.4, 43]}, "c": {"300 K": [3.4e-05, 0.00034, 0.0032, 0.032], "600 K": [3.2e-05, 0.00032, 0.0032, 0.032], "900 K": [3.1e-05, 0.00031, 0.0031, 0.031]}}, "fermi_level_above_the_conduction_band_bottom_eV": {"300 K": [-0.13, -0.07, -0.01, 0.13], "600 K": [-0.31, -0.19, -0.06, 0.12], "900 K": [-0.49, -0.32, -0.13, 0.1]}, "conductivity_mass_in_electron_masses": {"300 K": [0.93, 0.93, 0.93, 0.95], "600 K": [0.94, 0.94, 0.94, 0.96], "900 K": [0.96, 0.96, 0.96, 0.98]}, "seebeck_mass_in_electron_masses": {"300 K": [2.9, 2.9, 2.8, 2.0], "600 K": [2.4, 2.4, 2.3, 1.9], "900 K": [2.1, 2.1, 2.0, 1.8]}, "highest_power_factor_over_relaxation_time_1e10_W_per_m_K2_s": {"300 K": 19, "600 K": 38, "900 K": 56}, "doping_at_that_power_factor_per_cm3": {"300 K": 2e+20, "600 K": 5e+20, "900 K": 7e+20}, "seebeck_coefficient_at_that_power_factor_microvolt_per_K": {"300 K": -166, "600 K": -167, "900 K": -169}, "gap_of_these_bands_eV": 3.73}, "ground_state": {"method": "r²SCAN", "program": "dft", "energy_above_hull_meV_per_atom": 37, "magnetic_order": "none"}, "notes_on_the_results": {"notes": ["The bands have a gap of 3.73 eV, against a gap of 3.73 eV without spin–orbit coupling.", "The sums count the calculated bands' states within 1.2 eV of the band edges, with BoltzTraP2's limit on the Fermi function's argument (fd._FD_XMAX) set to 60. For the second set, our script finds the mean squared velocity at each energy in bins of 0.005 meV, on up to eight randomly shifted k-meshes.", "BoltzTraP2 interpolated the bands from 392 k-points that symmetry leaves distinct, and misses further points near the edges by about 1 meV. The crystal's lattice planes lie up to 12.3 Å apart, so each k-point near a band edge was put on a line of 12 across the zone, at right angles to those planes. As a check, the sums were repeated with lines of half as many, and with a Fourier series that is smoother from one line to the next, each time with other random shifts. That changes the given tables of Seebeck coefficients and conductivities by 2% or less, with a coefficient's size taken as at least 86 μV/K and at most 500.", "The values without an axis are for grains of all orientations side by side. It can conduct under 5% as well along c as it does at best, so the coefficient there is of little use.", "The remaining notes are on the crystal's structure and ground state.", "Another structure of this formula, one from the Materials Project in space group Pnma, lies 21 meV per atom below the crystal."]}, "run_times": {"this_property": ["r²SCAN+SOC single point with band energies, 3 runs (10 atoms, 98 k-points): from 7 s (bands at 24 k-points) to 15 s (bands at 120 k-points) on 16 vCPUs (AMD EPYC), summing to 32 s.", "r²SCAN+SOC single point with band energies (10 atoms, 98 k-points, bands at 250 k-points): 89 s on 4 vCPUs (Intel Xeon).", "BoltzTraP2, band interpolation and Boltzmann transport, 3 runs (10 atoms, 9 bands): from 15 s to 18 s (both of those: 392 irreducible k-points) on 4 vCPUs (AMD EPYC), summing to 50 s.", "Together these used 18 vCPU-minutes."]}}